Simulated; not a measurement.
{"formula": "Hf5O2", "space_group": "C2/c", "property": "plasma frequency and Fermi velocity", "method": {"name": "r²SCAN", "program": "The DFT code and BoltzTraP2 26.3.1", "known_error": "In our tests on 28 metals, its plasma frequencies missed the measured ones by 13% in the median and were mostly too high, most of all in the magnets Fe and FeSn, at 1.7 and 2.6 times the measured."}, "notes": ["BoltzTraP2 interpolated the bands from 2130 irreducible k-points. The sums over the Fermi surface are at 300 K, without spin–orbit coupling. The plasma frequency is Drude's, unscreened. All electrons are taken to have one mean free path λ, which isn't calculated. Correlations that make electrons heavier are left out."], "values": {"plasma_frequency_eV": 1.98, "rms_fermi_velocity_1e5_m_per_s": 3.07, "resistivity_times_mean_free_path_1e-16_ohm_m2": 40.9, "lowest_plasma_frequency_eV": 1.68, "highest_plasma_frequency_eV": 2.43, "resistivity_times_mean_free_path_along_best_axis_1e-16_ohm_m2": 27.3, "resistivity_times_mean_free_path_along_worst_axis_1e-16_ohm_m2": 55.5}, "structure": {"cell": {"a": 14.016, "b": 5.618, "c": 6.007, "beta": 104.7}, "sites": [["Hf", "4e", 0, 0.0914, 0.25], ["Hf", "8f", 0.102, 0.4164, 0.9499], ["Hf", "8f", 0.1993, 0.0847, 0.6543], ["O", "8f", 0.1514, 0.2465, 0.3008]], "relaxed_in": "r²SCAN", "starting_structure": "a calculated one from the Alexandria database"}, "ground_state": {"method": "r²SCAN", "program": "dft", "energy_above_hull_meV_per_atom": 24, "magnetic_order": "none"}, "notes_on_the_results": {"notes": ["The plasma frequency is 2.43 eV at 13° from [10−1], 1.74 along b and 1.68 at 31° from [101], with a root mean square of 1.98. On their own k-mesh, these sums have 0.26 states per eV and atom at the Fermi level.", "The resistivity times λ is 27.3 × 10⁻¹⁶ Ω m² at 16° from [10−1], 53.5 at 29° from [101] and 55.5 along b, with a harmonic mean of 40.9."]}, "run_times": {"this_property": ["r²SCAN single point with band energies, 8 runs (14 atoms, 243 k-points): from 21 s (bands at 104 k-points) to 72 s (bands at 1,065 k-points) on 16 vCPUs (AMD EPYC), summing to 5.7 min.", "BoltzTraP2, band interpolation and Boltzmann transport, 4 runs (14 atoms, 6 bands): from 2 s (104 irreducible k-points) to 20 s (2,130 irreducible k-points) on 4 vCPUs (AMD EPYC), summing to 28 s.", "Together these used 93 vCPU-minutes."]}}